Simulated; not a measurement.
{"formula": "MgHg2S3", "space_group": "Cmc2_1", "property": "point defect", "of": {"defect": "Hg vacancy"}, "method": {"name": "r²SCAN+rVV10 supercell at one k-point, searched from several starting structures in PBEsol, corrected for its size, and set against HSE06's band edges", "program": "VASP 6.6.1, with our DFT code for the band edges and the permittivity, and pydefect 0.10.1 for the correction"}, "notes": ["Charges from +4 to −2 were calculated, in a supercell of 48 atoms whose images lie 9.8 Å apart. There, at one mean-value k-point, away from Γ, VASP relaxed 51 defect structures with PBEsol, and then, with r²SCAN+rVV10, the best at each charge that the defect held. A relaxation stops, often at its first step in the second functional, once it is predicted to gain under 4 meV more in the first or 8 meV in the second, and that gain is counted. One that runs out of steps may have up to 50 meV left. The size correction (after Kumagai and Oba) uses a static permittivity of 12.3 to 14.3 by axis.", "The remaining notes are on the crystal's structure and ground state.", "Without spin–orbit coupling, a narrow gap in r²SCAN+rVV10 of a compound of Sb, Te, Hg or Tl can be too wide as well as too narrow."], "caution": "Some of these results are doubtful; see the notes after them.", "values": {"host_band_gap_eV": 1.75, "stable_charges": [4, 3, 2, 0, -2], "further_charges_may_be_stable": true, "transition_levels": [{"charges": "+4/+3", "above_valence_band_eV": 0.13, "below_conduction_band_eV": 1.62}, {"charges": "+3/+2", "above_valence_band_eV": 0.18, "below_conduction_band_eV": 1.57}, {"charges": "+2/0", "above_valence_band_eV": 0.77, "below_conduction_band_eV": 0.98}, {"charges": "0/-2", "above_valence_band_eV": 0.81, "below_conduction_band_eV": 0.94}], "formation_energy_with_fermi_level_at_valence_band_top_eV": {"+4": 0.31, "+3": 0.44, "+2": 0.62, "+1": 1.83, "0": 2.17, "-2": 3.8}, "formation_energy_with_fermi_level_in_mid_gap_eV": 2.04, "growth_for_these_energies": {"favours_the_defect": "most", "chemical_potentials_from_elements_at_0_K_eV": {"Hg": -0.47}, "in_equilibrium_with": ["the phases into which the crystal would decompose, in its place", "solid HgS from the Materials Project", "solid MgS from the Materials Project", "solid MgS₂ (structure by analogy)"]}, "opposite_growth": {"chemical_potentials_from_elements_at_0_K_eV": {"Hg": 0.0}, "in_equilibrium_with": ["the phases into which the crystal would decompose, in its place", "elemental Hg"], "adds_to_formation_energy_eV": 0.47}, "unpaired_electrons": {"+4": 0, "+3": 1, "+2": 0, "0": 0, "-2": 0}}, "structure": {"cell": {"a": 12.297, "b": 7.113, "c": 6.719}, "sites": [["Mg", "4a", 0, 0.1656, 0], ["Hg", "8b", 0.1652, 0.3282, 0.4989], ["S", "4a", 0, 0.1514, 0.3625], ["S", "8b", 0.1608, 0.3306, 0.8799]], "relaxed_in": "r²SCAN+rVV10", "starting_structure": "a calculated one from the Alexandria database"}, "ground_state": {"method": "r²SCAN+rVV10", "program": "our DFT code", "energy_above_hull_meV_per_atom": 53, "magnetic_order": "none"}, "notes_on_the_results": {"notes": ["Aligned by the mean electrostatic potential, HSE06's valence-band top lies 0.37 eV below r²SCAN+rVV10's, and its conduction-band bottom 0.25 eV above r²SCAN+rVV10's, whose gap is 1.13 eV with the supercell's settings. These values leave out spin–orbit coupling, which narrows the ground state's gap by 0.03 eV. Unless it is said below, a deep level stays put while those edges move, so its depth changes by that edge's shift.", "The level (+2/0) takes more than one electron at once (negative U), and there the charge +1 lies 0.43 eV higher. The level (0/−2) takes more than one electron at once, but there the charge −1 lies 0.04 eV higher with its hole self-trapped (and its self-interaction taken out), so near that a negative U isn't shown.", "At a charge of −2, its 4 nearest S (at first 2.56 Å away) move about 0.2 Å inwards. At a charge of 0, one S atom nearby moves 1.3 Å towards the site, and then has 1 S at 2.10 Å, while one other S atom moves 0.8 Å. At a charge of +2, one S atom nearby moves 2.4 Å, into the empty site, and then has 2 S at 2.10 Å. At a charge of +3, with one unpaired electron and 71% of the atoms' spin on two S, one S atom nearby moves 2.7 Å, into the empty site, and then has 2 S at 2.05 Å. At a charge of +4, one S atom nearby moves 2.7 Å, into the empty site, and then has 3 S at 2.08 Å.", "These energies put the crystal 53 meV per atom above its competing phases of other formulas, so it is taken as level with them, which narrows the chemical potentials' range or fixes them.", "The following capture's numbers are only for information, and aren't settled, since one of its two states is never stable. At a charge of −1 the defect can capture an electron from the conduction-band bottom, which frees 0.98 eV. The atoms then move, by 7.4 amu^½ Å in mass-weighted distance, and give 0.54 eV to phonons, so the emission peaks at 0.44 eV. Of that relaxation, 0.14 eV is the correction for the cell's size, mostly for the ions' polarisation beyond it. The motion and its forces are only those within the cell. By the forces that set off that motion, the phonons' mean energy is 20 meV, and so the Huang–Rhys factor is 27. That makes the band 0.24 eV wide at half its height in the cold, and 0.40 eV at 300 K. The two states' parabolas cross 0.09 eV up, which is the classical barrier to capture without light. Any error in HSE06's gap passes into these energies. This capture is at the level (−1/−2), 0.77 eV above the valence-band top and 0.98 eV below the conduction-band bottom. That isn't among the levels above, since the state at a charge of −1 misses being stable by 0.04 eV where it comes nearest. In that state the hole traps itself. 66% of its orbital is on one S. The S's bond to Mg, of 2.40 Å, lengthens by 0.06 Å, and its 2 bonds to Hg, of 2.48 Å, lengthen by 0.12 Å. The S moves 0.44 Å relative to those neighbours.", "At a charge of 0 or above, the vacancy's holes can bond the anions around it in many ways. So further starting structures brought those anions together, or moved one towards the empty site. The most promising new structures, if any, were also relaxed in r²SCAN+rVV10, and count where it finds them clearly lower. A still lower one isn't ruled out. That near the valence-band top, and at so high a charge, (+4/+3) and (+3/+2) may not lie in the gap at all, given the error of the correction for the cell's size.", "With the Fermi level at the valence-band top, Mg on Hg's site and a distant vacancy of Mg together cost 1.2 eV less, so there this vacancy may turn into such a pair.", "With the Fermi level at the valence-band top, the formation energy is 3.02 eV at a charge of −1. By these runs that charge is never stable.", "No growth is in equilibrium with so unstable a crystal. Its own atoms' chemical potentials are on average 0.05 eV higher than those that are used, and one element's may be many times that, which would shift the formation energies, but not the levels.", "The level (+4/+3) lies inside r²SCAN's own valence band, and would leave the gap if it moved with that edge to HSE06's. The level (+3/+2) lies inside r²SCAN's own valence band, and would leave the gap if it moved with that edge to HSE06's. The charge +3 is stable by only 0.02 eV, which is within this method's error, so it may not be stable at all. At a charge of +4 it has in effect become S on Hg's site beside a vacancy of S. No barrier to that change was calculated, so a plain vacancy may persist, with other levels. Only the nearest neighbours are listed, so longer bonds may be left out."], "on_the_method": {"known_error": "This sort of defect wasn't checked systematically, but donors' levels deeper than 0.1 eV were 0.4 eV from measured ones on average, and anion vacancies' 0.6 eV; formation energies were 0.5 eV off for Schottky and Frenkel pairs, nearly all in halides, and a like calculation of neutral oxygen vacancies was 0.8 eV off."}}, "run_times": {"this_property": ["Our DFT code, r²SCAN single point, 2 runs (12 atoms): 12 s (36 k-points) and 14 s (128 k-points) on 4 vCPUs (AMD EPYC).", "Our DFT code, r²SCAN single point with band energies, 2 runs (12 atoms, 36 k-points): 11 s (bands at 4 k-points) and 29 s (bands at 57 k-points) on 4 vCPUs (AMD EPYC).", "Our DFT code, HSE06 single point (12 atoms, 64 k-points): 79 s on 16 vCPUs (AMD EPYC).", "Our DFT code, r²SCAN single point with band energies (12 atoms, 64 k-points, bands at 4 k-points): 18 s on 4 vCPUs (AMD EPYC).", "Our DFT code, r²SCAN DFPT Γ-point phonons, permittivity and Born charges with their ground state (12 atoms, 96 k-points, 288-point k-mesh for the density and further k-points of its own for the field's response): 2.7 min on 16 vCPUs (AMD EPYC).", "pydefect, finite-size charge corrections, 54 runs: 2 to 4 s each on 4 vCPUs (AMD EPYC), summing to 2.3 min.", "Its runs, timed or not, include those on the perfect crystal, and any on an element, but not those behind its hull of competing phases."]}}